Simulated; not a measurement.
{"formula": "Ba2SrSbO6", "space_group": "R-3", "property": "band gap", "method": {"name": "HSE06, without phonons or spin–orbit coupling", "program": "dft", "known_error": "We have no test on such magnets, and in our tests on 44 magnetic insulators of 3d metals HSE06 missed the measured gap by 0.7 eV on average."}, "notes": ["The least direct gap is taken within one spin.", "HSE06's band edges were sought on its k-mesh, at points where the ground state's bands lie at or near their edges, and where its own levels pointed to a narrower gap. So a place that symmetry doesn't fix is usually taken from those bands, and is only rough.", "HSE06 with spin–orbit coupling isn't set up here for magnets.", "Spin–orbit coupling, which is left out, may change this gap.", "Coordinates of k are in the reciprocal axes of the conventional cell.", "The remaining notes are on the crystal's structure and ground state.", "r²SCAN can give a metal moments that are too large, or that the real one lacks, and can choose the wrong order."], "caution": "The crystal's structure or ground state is in some doubt; see the notes after the results.", "structure": {"cell": {"a": 6.194, "c": 14.769}, "sites": [["Ba", "6c", 0, 0, 0.2535], ["Sr", "3a", 0, 0, 0], ["Sb", "3b", 0, 0, 0.5], ["O", "18f", 0.0388, 0.4586, 0.244]], "relaxed_in": "r²SCAN", "starting_structure": "a calculated one from the Alexandria database"}, "values": {"band_gap_eV": 0.51, "gap_type": "indirect", "valence_top_at": "near k = (0.45, −0.18, 0.64)", "conduction_bottom_at": "near k = (0.43, −0.21, 1.34)", "least_direct_gap_eV": 0.55, "least_direct_gap_at": "near k = (0.48, −0.21, 1.34)", "band_gap_with_spin_orbit_eV": null, "sizes_of_the_largest_moments_within_atomic_spheres_μB": {"O": 0.17}}, "ground_state": {"method": "r²SCAN", "program": "dft", "energy_above_hull_meV_per_atom": 46, "band_gap_eV": 0.0, "band_gap_with_spin_orbit_eV": 0.0, "magnetic_order": "ferromagnetic", "kind_of_order_is_decided_in_this_method": false}, "notes_on_the_results": {"notes": ["Both edges belong to the minority spin.", "The structure was relaxed as a metal's, since r²SCAN leaves it no gap.", "The remaining notes are on the crystal's structure and ground state.", "The crystal's carriers and moments are those of holes in its anions' p bands. A functional without exact exchange spreads such holes too far, and so can a hybrid on the same symmetric structure. A real crystal would probably trap them, on single anions or in bonds between two, and not be a magnetic metal."]}, "run_times": {"this_property": ["HSE06 single point with band energies, 3 runs (10 atoms, 98 k-points, spin-polarised): from 49 s (bands at 8 k-points) to 54 s (bands at 18 k-points) on 16 vCPUs (AMD EPYC), summing to 2.6 min."]}}